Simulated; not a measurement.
{"formula": "La2CoFeO6", "space_group": "P2_1/c", "property": "refractive index and optical absorption", "method": {"name": "r²SCAN+U by independent particles, moved to HSE06's gap, without excitons, local fields, phonons or spin–orbit coupling", "program": "dft", "known_error": "We have no test on magnets, and in our tests on 54 other crystals with direct gaps over 1.2 eV, it missed the refractive index measured below the gap by 3% on average."}, "notes": ["Those differ slightly, which adds to the error of any difference between the runs, and can by itself fail a check.", "In a magnet one shift for all transitions is crude, and those within an ion's own shell, which colour many such crystals, are missing. r²SCAN+U misplaces the f levels of La, so the transitions from or to them are unreliable.", "The onsets share the error of HSE06's gap. In our tests on 44 magnetic insulators of 3d metals, HSE06 missed the measured gap, mostly an edge of absorption, by 0.7 eV on average, and was usually too wide.", "The remaining notes are on the crystal's structure and ground state.", "In our tests on oxides, the gap in r²SCAN with a U missed measured ones by 0.5 eV on average, and was about as often too wide as too narrow.", "r²SCAN+U can choose the wrong magnetic order, or give one to a crystal that really has none."], "caution": "Some of these results are doubtful; see the notes after them.", "structure": {"cell": {"a": 5.499, "b": 5.462, "c": 9.479, "beta": 125.33}, "sites": [["La", "4e", 0.2448, 0.0202, 0.7493], ["Co", "2a", 0, 0, 0], ["Fe", "2d", 0.5, 0, 0.5], ["O", "4e", 0.1875, 0.23, 0.465], ["O", "4e", 0.2335, 0.7231, 0.4648], ["O", "4e", 0.3118, 0.0069, 0.2461]], "relaxed_in": "r²SCAN+U (U = 2.3 eV on Co and 2.5 eV on Fe)", "starting_structure": "a calculated one from the Materials Project"}, "values": {"refractive_index_at_long_wavelengths": 2.35, "electronic_permittivity": 5.54, "refractive_index_at_589_nm": 2.47, "refractive_index_at_589_nm_by_polarisation": {"perpendicular to the ab plane": 2.46, "along b": 2.46, "along a": 2.49}, "birefringence_at_long_wavelengths": 0.03, "birefringence_at_589_nm": 0.035, "abbe_number": 14, "onset_of_direct_absorption_at_1_per_μm_eV": 3.54, "onset_above_band_gap_eV": 0.61, "onset_of_direct_absorption_at_10_per_μm_eV": 3.8, "direct_absorption_at_589_nm_per_μm": 0, "efficiency_of_an_ideal_solar_cell_0.5_μm_thick_by_direct_absorption_percent": 1.0}, "ground_state": {"method": "r²SCAN+U", "program": "dft", "energy_above_hull_meV_per_atom": 0, "magnetic_order": "ferromagnetic"}, "notes_on_the_results": {"notes": ["Every transition is moved up by 1.00 eV, which makes the least direct gap 3.44 eV, as in HSE06. The band gap in HSE06 is 2.93 eV, and without a phonon or the flip of a spin nothing is absorbed between the two.", "The transition across r²SCAN+U's least direct gap, at Γ, is forbidden or nearly so: its Kane energy 2|p|²/m is under 0.01 eV. The first transition at that point whose mean Kane energy is 1 eV or more lies 0.27 eV higher.", "The polarisations' onsets lie close together: their spread, from where one reaches 1 per μm to where all do, is 0.05 eV.", "Up to 10 eV, the mean ε₂, smoothed by 0.1 eV, has peaks of 7.4 at 4.0 eV and 5.1 at 7.8 eV.", "The mean indices, the absorption, its onsets and the efficiency are from n and k averaged over the three principal polarisations, whose permittivities are the eigenvalues of the complex tensor. The electronic permittivity is the mean of those eigenvalues in the static limit, and so needn't be the mean index squared.", "Sunlight (AM1.5G) offers 2.3 mA/cm² above the band gap of 2.93 eV, of which a film 500 nm thick on a mirror, with no reflection at its front, absorbs 0.4 by direct transitions. With only the radiative loss of a perfect absorber with that gap, a film's efficiency would be 1.0%.", "If this gap lies between the filled and the empty d levels of Co, HSE06 may overstate it, since in pyrite it sets such levels over 1 eV farther apart than GW does (Zhang and Jiang, 2021, Front. Chem. 9, 747972). The onsets would then be too high, and the index too low."]}, "run_times": {"this_property": ["HSE06 single point (20 atoms, 32 k-points, spin-polarised): 98 s on 16 vCPUs (Intel Xeon).", "PBEsol+U single point (20 atoms, 12 k-points, spin-polarised): 11 s on 4 vCPUs (Intel Xeon).", "PBEsol+U single point (20 atoms, 12 k-points, spin-polarised): 6 s on 16 vCPUs (Intel Xeon).", "HSE06 single point, 2 runs (20 atoms, 32 k-points, spin-polarised): 6.4 to 8.0 min each on 16 vCPUs (Intel Xeon).", "PBEsol+U search for the lowest filling of the orbitals (20 atoms, 12 k-points, spin-polarised, light settings): 41 s on 4 vCPUs (Intel Xeon).", "r²SCAN+U single point with independent-particle optics, with its SCF unconverged, 4 runs (20 atoms, 200 k-points, spin-polarised): from 25 min (1 k-point for the optics, 96 empty bands) to 62 min (122 empty bands) on 4 vCPUs (Intel Xeon), summing to 2.4 h.", "r²SCAN+U single point with independent-particle optics, 2 runs (20 atoms, 200 k-points, spin-polarised): 6.2 min (1 k-point for the optics, 96 empty bands) and 27 min (122 empty bands, k·p interpolation between the k-points) on 32 vCPUs (Intel Xeon).", "Together these used 32 vCPU-hours."]}}